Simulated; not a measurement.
{"material": "amorphous SiO₂/largely crystalline HfO₂ with an oxide layer of 50% Ag and 50% Y, at 10.9×10¹⁴ cations/cm²", "family": "thinner and thicker dipole layers between amorphous silica and largely crystalline hafnia", "design": {"dopant": "Ag", "codopant": "Y", "share": 50, "cations": 12}, "added_cations_1e14_per_cm2": {"Ag": 5.44, "Y": 5.44}, "method": "Learned potentials made this structure. NEP89 quenched the two films, and PET-MAD relaxed them, and then, with every mass set to 25 u, melted the middle of the stack at 5000 K, held it at 3200 K for 4.5 ps, cooled it to 1400 K in 9 ps and then to 100 K, and relaxed it. r²SCAN at 500 eV (PAW, Γ point, dipole correction) then relaxed it for up to 12 steps, towards 0.12 eV/Å. Atoms tagged 0 stayed where the potentials put them, and those tagged 2 moved as one body. The undoped stacks' and crystalline oxides' values were calculated beforehand in the DFT code, with the same PAW files. A threshold shift is the vacuum step of a blank, which is the same stack with a layer of HfO₂, less this stack's. The blank's layer has as many cations as this one. What HSE06 adds to the blank is taken from a blank with eight. No cell was tested for whether bonds still join the silica to the hafnia.", "check_against_measurements": "At this dose the method failed its check. With La, Al and Y, mean shifts from the blank were 0.37 V off, where predicting no shift gives 0.29, though the three came out in the measured order. From the stack with no layer, which wasn't the check's zero, they were 0.20 V off. The measured values were interpolated or scaled from other doses, and the other elements and quantities are unchecked at this one. No measured shift was compared for Ag. Measured with Y alone, in other stacks: −0.14 V for 0.1 nm of its oxide, and −0.22 V for 0.7 nm (Zheng et al., IEEE Transactions on Electron Devices, 2022).", "limits": "There is no silicon channel, gate metal or fixed charge, and the layer was put at the interface by hand. The potentials have no explicit long-range electrostatics. PET-MAD's energies favour large dipoles more than r²SCAN's do, so it probably exaggerates differences between layers. The slab's free faces can set its gap. The melt's height is fixed by an assumed volume for each oxide, which the added thickness mostly repeats.", "note": "This is one small glass. Its step scatters from glass to glass by 0.6 to 1.2 V, depending on the layer, so only the mean of many is a prediction. A state's shares are as the DFT code divides it among the atoms, and another division would give other shares.", "zero_of_the_shifts": "The blank only adds HfO₂ to HfO₂, which should shift nothing, yet its vacuum step lies 0.41 ± 0.05 V from that of the stack with no layer, for an unknown cause. So the zero of these shifts is unsure by about that much, and those from the blank were mostly more negative than the measured ones.", "threshold_shift_of_all_cells_V": {"mean": -1.019, "standard_error": 0.088, "cells": 117, "mean_from_the_stack_with_no_layer": -0.579}, "r2SCAN": {"vacuum_step_hafnia_less_silica_eV": -0.045, "slab_gap_eV": 1.534, "highest_filled_state_shares": {"Si": 0.0, "O": 0.42, "Hf": 0.02, "Y": 0.01, "Ag": 0.54}, "lowest_empty_state_shares": {"Si": 0.06, "O": 0.41, "Hf": 0.0, "Y": 0.01, "Ag": 0.52}, "threshold_shift_V": -1.884, "largest_force_left_eV_per_angstrom": 0.064, "dopants": {"Ag": {"effective_coordination_number": 2.9, "oxygen_bond_angstrom": 2.293, "share_of_its_oxygens_on_Si": 0.65, "share_of_its_oxygens_on_Hf": 0.41}, "Y": {"effective_coordination_number": 4.99, "oxygen_bond_angstrom": 2.251, "share_of_its_oxygens_on_Si": 0.64, "share_of_its_oxygens_on_Hf": 0.43}}, "Si_O_Si_bridges": 37, "oxygens_on_one_Si": 22, "O_O_bonds": 0}, "structure_from_the_learned_potentials": {"cell_angstrom": [10.5, 10.5, 30.0], "elements": "Si Si O O Si O O Si O Si Si Si O O O O Si Si O O O O Si O O O O O Si O Si O O O O O Si O Si O Si O O O O O O O O O Si O Si Si Si Si O Si O O O O O Si Si O O O O O O Si O Hf O Hf O O O O O O O O O Hf O Hf Hf O O O O O O Hf Hf O Hf Hf O O O O O O Hf Hf O Hf Hf Hf O O Hf O Hf O O Hf O Hf O O Hf Hf O Hf O O O O O O Hf O O O O Hf O Hf O O O O O O Y O Y Ag Y O O Ag O Y Ag O Ag Y Y Ag O O O Ag", "tags": "011000010001101000101101010110100101011010111000000101110001111011010101222121111121211212211212111121122221112122212222222212112221112211221111111111111111111111111111", "positions_angstrom": [[4.136, 7.156, 6.348], [1.063, 10.456, 14.427], [7.685, 2.931, 11.162], [8.192, 3.64, 8.667], [0.783, 10.255, 6.0], [3.46, 0.611, 9.032], [5.888, 6.121, 8.567], [9.994, 1.152, 16.861], [10.328, 5.417, 7.945], [1.398, 2.364, 6.494], [1.23, 7.497, 5.919], [5.106, 9.494, 12.772], [1.994, 1.232, 14.057], [1.045, 3.868, 6.07], [5.224, 2.945, 16.219], [9.166, 0.664, 8.865], [3.33, 0.616, 7.425], [4.938, 7.411, 8.964], [3.381, 4.017, 13.577], [4.761, 0.127, 6.886], [10.349, 0.084, 13.309], [4.435, 8.056, 13.11], [5.347, 4.935, 7.545], [4.272, 9.951, 11.388], [4.253, 4.158, 8.454], [4.766, 10.457, 14.116], [7.31, 9.97, 7.101], [0.826, 6.466, 10.228], [9.699, 6.601, 10.791], [4.71, 5.647, 6.229], [8.718, 3.676, 10.191], [0.608, 2.029, 7.875], [0.932, 1.259, 5.365], [0.874, 0.603, 10.229], [3.703, 7.352, 7.907], [3.062, 1.757, 11.477], [5.804, 9.42, 7.17], [5.47, 4.249, 10.846], [4.677, 10.047, 15.774], [8.168, 1.87, 6.72], [10.484, 1.496, 9.257], [9.794, 10.191, 6.597], [6.68, 9.482, 12.566], [5.484, 1.623, 10.492], [8.797, 0.162, 17.395], [0.265, 6.257, 5.476], [1.03, 7.616, 7.549], [5.348, 8.243, 6.102], [2.071, 10.156, 7.019], [5.714, 8.797, 8.673], [7.937, 3.423, 7.093], [10.108, 2.782, 10.233], [8.584, 0.428, 7.344], [4.024, 0.884, 10.56], [4.187, 4.861, 10.083], [2.353, 4.703, 12.568], [6.418, 3.913, 6.916], [10.377, 4.962, 6.383], [2.784, 7.264, 5.492], [4.275, 6.602, 10.246], [2.177, 6.287, 12.943], [9.011, 5.15, 10.807], [2.853, 4.58, 10.956], [0.256, 6.779, 8.714], [6.072, 2.836, 11.418], [9.526, 7.569, 12.031], [2.973, 2.084, 6.795], [9.356, 7.398, 9.349], [0.846, 8.879, 5.149], [5.838, 2.619, 12.987], [8.918, 4.305, 6.138], [7.308, 6.029, 17.231], [3.584, 0.28, 24.787], [10.204, 7.278, 23.323], [6.07, 2.029, 23.023], [9.249, 5.532, 20.68], [6.067, 5.528, 23.03], [2.385, 10.073, 20.003], [2.496, 7.474, 20.899], [7.499, 4.272, 20.926], [4.076, 5.892, 19.163], [2.26, 3.457, 20.044], [0.818, 9.027, 23.031], [0.971, 5.622, 19.754], [0.816, 5.529, 23.036], [7.085, 8.883, 21.043], [7.865, 0.259, 21.035], [2.291, 2.029, 24.415], [7.612, 8.903, 17.038], [8.832, 3.777, 24.792], [8.793, 2.034, 22.828], [4.105, 8.536, 15.826], [4.2, 8.803, 18.527], [3.546, 2.036, 22.831], [6.181, 7.234, 17.042], [10.203, 3.778, 23.32], [6.028, 5.556, 20.326], [0.106, 9.054, 18.943], [0.4, 3.385, 19.222], [7.432, 2.256, 20.832], [6.068, 9.028, 23.028], [3.548, 0.517, 16.382], [7.616, 6.886, 20.627], [3.544, 9.026, 22.834], [3.582, 3.778, 24.79], [8.79, 5.527, 22.835], [2.29, 5.527, 24.42], [0.909, 8.806, 20.746], [2.023, 7.648, 17.474], [3.942, 8.929, 20.475], [2.289, 9.027, 24.418], [9.258, 0.105, 19.485], [8.832, 0.281, 24.782], [8.831, 7.278, 24.793], [7.539, 9.027, 24.416], [5.285, 7.436, 21.162], [10.207, 0.279, 23.315], [6.391, 3.777, 24.841], [3.541, 5.527, 22.833], [7.54, 2.029, 24.412], [3.581, 7.277, 24.788], [4.956, 0.279, 23.317], [6.393, 0.28, 24.841], [1.141, 3.777, 24.847], [2.81, 5.343, 20.658], [7.538, 5.527, 24.418], [6.242, 2.22, 19.286], [4.001, 7.075, 17.419], [1.144, 0.279, 24.841], [1.141, 7.28, 24.851], [6.39, 7.279, 24.844], [6.15, 10.122, 16.398], [10.418, 0.024, 21.176], [7.707, 9.176, 19.149], [4.953, 3.778, 23.316], [8.793, 9.024, 22.833], [10.213, 3.833, 21.216], [10.133, 7.322, 21.268], [0.819, 2.03, 23.028], [4.953, 7.276, 23.317], [8.956, 2.144, 19.536], [3.03, 7.436, 14.378], [5.327, 10.217, 21.094], [4.746, 4.248, 21.169], [1.709, 8.976, 14.381], [9.374, 4.746, 18.807], [1.139, 4.212, 17.391], [9.286, 2.447, 16.277], [0.307, 6.253, 17.777], [8.49, 8.691, 15.32], [2.125, 9.871, 17.798], [4.078, 2.335, 19.598], [8.61, 9.12, 13.344], [6.65, 5.104, 18.432], [0.502, 0.182, 15.965], [0.126, 9.246, 10.88], [3.455, 6.081, 15.759], [7.079, 3.015, 17.364], [3.318, 3.747, 17.022], [7.569, 4.911, 16.11], [2.612, 7.955, 11.261], [4.108, 2.228, 14.428], [1.053, 1.861, 12.126], [0.699, 3.658, 15.192], [8.616, 6.983, 17.487], [0.455, 1.348, 18.214], [0.927, 3.926, 12.755], [6.764, 4.032, 14.344]]}, "structure_after_r2SCAN": {"cell_angstrom": [10.5, 10.5, 30.0], "elements": "Si Si O O Si O O Si O Si Si Si O O O O Si Si O O O O Si O O O O O Si O Si O O O O O Si O Si O Si O O O O O O O O O Si O Si Si Si Si O Si O O O O O Si Si O O O O O O Si O Hf O Hf O O O O O O O O O Hf O Hf Hf O O O O O O Hf Hf O Hf Hf O O O O O O Hf Hf O Hf Hf Hf O O Hf O Hf O O Hf O Hf O O Hf Hf O Hf O O O O O O Hf O O O O Hf O Hf O O O O O O Y O Y Ag Y O O Ag O Y Ag O Ag Y Y Ag O O O Ag", "tags": "011000010001101000101101010110100101011010111000000101110001111011010101222121111121211212211212111121122221112122212222222212112221112211221111111111111111111111111111", "positions_angstrom": [[4.136, 7.156, 6.348], [1.082, 10.473, 14.274], [7.697, 2.936, 11.137], [8.192, 3.64, 8.667], [0.783, 10.255, 6.0], [3.46, 0.611, 9.032], [5.888, 6.121, 8.567], [10.01, 1.205, 16.653], [10.328, 5.417, 7.945], [1.398, 2.364, 6.494], [1.23, 7.497, 5.919], [5.121, 9.48, 12.667], [2.035, 1.233, 13.932], [1.045, 3.868, 6.07], [5.261, 2.997, 16.053], [9.166, 0.664, 8.865], [3.33, 0.616, 7.425], [4.938, 7.411, 8.964], [3.368, 4.038, 13.455], [4.761, 0.127, 6.886], [10.376, 0.157, 13.154], [4.45, 8.041, 12.99], [5.347, 4.935, 7.545], [4.279, 9.962, 11.305], [4.253, 4.158, 8.454], [4.793, 10.478, 13.968], [7.31, 9.97, 7.101], [0.827, 6.467, 10.217], [9.704, 6.621, 10.78], [4.71, 5.647, 6.229], [8.729, 3.696, 10.185], [0.608, 2.029, 7.875], [0.932, 1.259, 5.365], [0.892, 0.627, 10.214], [3.703, 7.352, 7.907], [3.127, 1.819, 11.418], [5.804, 9.42, 7.17], [5.475, 4.259, 10.816], [4.715, 10.086, 15.624], [8.168, 1.87, 6.72], [10.482, 1.504, 9.256], [9.794, 10.191, 6.597], [6.685, 9.464, 12.413], [5.528, 1.631, 10.401], [8.81, 0.231, 17.192], [0.265, 6.257, 5.476], [1.03, 7.616, 7.549], [5.348, 8.243, 6.102], [2.071, 10.156, 7.019], [5.714, 8.797, 8.673], [7.937, 3.423, 7.093], [10.116, 2.806, 10.204], [8.584, 0.428, 7.344], [4.064, 0.909, 10.525], [4.185, 4.867, 10.067], [2.332, 4.756, 12.487], [6.418, 3.913, 6.916], [10.377, 4.962, 6.383], [2.784, 7.264, 5.492], [4.287, 6.605, 10.24], [2.171, 6.338, 12.839], [8.998, 5.176, 10.788], [2.82, 4.599, 10.874], [0.256, 6.779, 8.714], [6.081, 2.836, 11.36], [9.553, 7.603, 12.004], [2.973, 2.084, 6.795], [9.357, 7.405, 9.328], [0.846, 8.879, 5.149], [5.833, 2.602, 12.914], [8.918, 4.305, 6.138], [7.336, 6.091, 17.042], [3.601, 0.332, 24.546], [10.221, 7.33, 23.082], [6.087, 2.081, 22.782], [9.254, 5.593, 20.444], [6.085, 5.58, 22.79], [2.396, 10.127, 19.796], [2.514, 7.532, 20.665], [7.516, 4.321, 20.7], [4.105, 5.942, 18.961], [2.266, 3.525, 19.799], [0.836, 9.078, 22.79], [0.989, 5.692, 19.502], [0.834, 5.581, 22.796], [7.113, 8.941, 20.835], [7.883, 0.318, 20.803], [2.308, 2.081, 24.174], [7.658, 8.965, 16.868], [8.85, 3.829, 24.551], [8.811, 2.086, 22.587], [4.152, 8.577, 15.65], [4.202, 8.861, 18.316], [3.564, 2.087, 22.59], [6.213, 7.297, 16.849], [10.221, 3.83, 23.079], [6.034, 5.608, 20.125], [0.142, 9.103, 18.7], [0.396, 3.451, 18.987], [7.428, 2.311, 20.615], [6.086, 9.079, 22.787], [3.587, 0.562, 16.213], [7.624, 6.942, 20.403], [3.562, 9.078, 22.594], [3.599, 3.83, 24.549], [8.808, 5.579, 22.594], [2.307, 5.579, 24.179], [0.92, 8.848, 20.512], [2.062, 7.69, 17.167], [3.957, 9.001, 20.269], [2.307, 9.079, 24.178], [9.283, 0.177, 19.277], [8.85, 0.333, 24.541], [8.848, 7.33, 24.552], [7.556, 9.078, 24.175], [5.296, 7.499, 20.93], [10.224, 0.33, 23.074], [6.409, 3.829, 24.6], [3.558, 5.579, 22.592], [7.558, 2.081, 24.171], [3.598, 7.329, 24.547], [4.974, 0.331, 23.076], [6.411, 0.332, 24.6], [1.158, 3.828, 24.606], [2.809, 5.393, 20.44], [7.556, 5.579, 24.177], [6.265, 2.275, 19.056], [4.057, 7.12, 17.254], [1.161, 0.331, 24.6], [1.158, 7.332, 24.61], [6.408, 7.331, 24.603], [6.189, 10.164, 16.23], [10.438, 0.072, 20.942], [7.76, 9.217, 18.943], [4.97, 3.83, 23.075], [8.81, 9.076, 22.592], [10.237, 3.9, 20.973], [10.149, 7.372, 21.032], [0.836, 2.082, 22.787], [4.971, 7.328, 23.076], [8.959, 2.207, 19.312], [3.05, 7.454, 14.293], [5.342, 10.294, 20.873], [4.757, 4.287, 20.939], [1.711, 8.993, 14.204], [9.384, 4.803, 18.567], [1.152, 4.286, 17.155], [9.306, 2.48, 16.028], [0.33, 6.327, 17.535], [8.581, 8.757, 15.168], [2.135, 9.912, 17.598], [4.095, 2.38, 19.387], [8.618, 9.221, 13.219], [6.671, 5.163, 18.227], [0.517, 0.198, 15.799], [0.183, 9.264, 10.887], [3.565, 6.082, 15.6], [7.128, 3.075, 17.162], [3.338, 3.781, 16.881], [7.602, 4.997, 15.9], [2.629, 8.001, 11.213], [4.114, 2.252, 14.334], [1.113, 1.936, 12.071], [0.647, 3.825, 15.012], [8.639, 7.046, 17.298], [0.472, 1.42, 17.993], [0.886, 4.009, 12.658], [6.664, 4.173, 14.18]]}, "run_times": ["melt and quench of 2 cells with the learned potential PET-MAD, 64 runs (168 atoms): 2,908 to 5,626 s each on 4 vCPUs (AMD EPYC, Intel Xeon).", "r²SCAN relaxation, 120 runs (168 atoms): 112 to 866 s each on 16 vCPUs (AMD EPYC, Intel Xeon).", "HSE06 single point, 4 runs (168 atoms): 666 to 1,757 s each on 16 vCPUs (AMD EPYC, Intel Xeon)."]}